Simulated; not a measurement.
{"formula": "AlSbO4", "space_group": "Pnc2", "property": "refractive index and optical absorption", "method": {"name": "r²SCAN by independent particles, moved to HSE06's gap, without excitons, local fields, phonons or spin–orbit coupling", "program": "dft", "known_error": "In our tests on 54 crystals with direct gaps over 1.2 eV, it missed the refractive index measured below the gap by 3% on average, while Abbe numbers were about a quarter too high, and absorption near the edge was often only half the measured."}, "notes": ["If p, d or f levels of Sb form a band edge, spin–orbit coupling mixes them, which can brighten a weak or forbidden transition, though not one that parity forbids, and can shrink the spread between polarisations.", "The onsets share the error of HSE06's gap. In our tests on 31 oxides and halides of Zn, Cd, Ga, In, Ge, Sn or Sb, HSE06's gap was nearly always narrower than the measured one, by 0.55 eV on average.", "The remaining notes are on the crystal's structure and ground state.", "The gap in r²SCAN is typically 20 to 30% too narrow, by our tests."], "structure": {"cell": {"a": 4.881, "b": 4.489, "c": 5.518}, "sites": [["Al", "2a", 0, 0, 0], ["Sb", "2b", 0.5, 0, 0.3214], ["O", "4c", 0.1667, 0.2341, 0.2735], ["O", "4c", 0.3201, 0.7258, 0.5472]], "relaxed_in": "r²SCAN", "starting_structure": "a calculated one from the Alexandria database"}, "values": {"refractive_index_at_long_wavelengths": 1.87, "electronic_permittivity": 3.51, "refractive_index_at_589_nm": 1.9, "refractive_index_at_589_nm_by_polarisation": {"along a": 1.93, "along b": 1.88, "along c": 1.89}, "birefringence_at_long_wavelengths": 0.048, "birefringence_at_589_nm": 0.048, "abbe_number": 46, "onset_of_direct_absorption_at_1_per_μm_eV": 4.25, "onset_above_band_gap_eV": 0.28, "onset_of_direct_absorption_at_10_per_μm_eV": 5.79, "direct_absorption_at_589_nm_per_μm": 0, "efficiency_of_an_ideal_solar_cell_0.5_μm_thick_by_direct_absorption_percent": 0.0}, "ground_state": {"method": "r²SCAN", "program": "dft", "energy_above_hull_meV_per_atom": 34, "magnetic_order": "none"}, "notes_on_the_results": {"notes": ["Every transition is moved up by 1.11 eV, which makes the least direct gap 4.05 eV, as in HSE06. The band gap in HSE06 is 3.97 eV, and without phonons nothing is absorbed between the two.", "The transition across r²SCAN's least direct gap, at Γ, is weak: its Kane energy 2|p|²/m is 0.22 eV, as a mean over polarisations (0.66 along a, 0.00 along b and 0.00 along c). The first transition at that point whose mean Kane energy is 1 eV or more lies 0.15 eV higher.", "Some polarisation reaches 1 per μm at 4.21 eV, and at 4.58 eV all of them do, a spread of 0.37 eV. By axis, it is first reached at 4.49 eV along a, 4.21 eV along b and 4.58 eV along c.", "Up to 11 eV, the mean ε₂, smoothed by 0.1 eV, has a peak of 2.5 at 8.2 eV.", "The remaining notes are on the crystal's structure and ground state.", "The crystal lies 34 meV per atom above another structure of this formula, one from OQMD in space group I4_1md."]}, "run_times": {"this_property": ["HSE06 single point with band energies (12 atoms, 90 k-points, bands at 7 k-points): 16 s on 16 vCPUs (AMD EPYC).", "r²SCAN single point with independent-particle optics (12 atoms, 150 k-points, 75-point k-mesh for the optics, 72 bands, k·p interpolation between the k-points): 23 s on 4 vCPUs (Intel Xeon).", "r²SCAN single point with independent-particle optics (12 atoms, 150 k-points, 1 k-point for the optics, 18 empty bands): 10 s on 4 vCPUs (Intel Xeon).", "Together these used 6.5 vCPU-minutes."]}}